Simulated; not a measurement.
{"formula": "Hg2BeTe3", "space_group": "Cmc2_1", "property": "lattice thermal conductivity", "of": {"temperature_K": 300}, "method": {"name": "the phonons' Boltzmann equation with three-phonon, four-phonon and isotope scattering, and wave-like tunnelling between branches, on forces from r²SCAN+rVV10", "program": "The DFT code, phono3py 4.13 and FourPhonon 1.3, with our own scripts for the force constants", "known_error": "In our test of r²SCAN near 300 K on 7 crystals with such strongly damped phonons, it was typically a factor of 1.4 from the measured value, and mostly too low."}, "notes": ["Hg and Be are ordered here on sites with like surroundings, over which a real sample may mix them at random. The conductivity is the ordered model's. Scattering by disorder is left out, so the disordered alloy's may be several times lower, above all where it mixes unlike masses.", "The conductivity is a mean over directions, for the perfect lattice as it is at 0 K, whether or not that survives to this temperature.", "The force constants were fitted to the forces in 118 randomly displaced supercells, with Born charges found by perturbation theory with r²SCAN.", "The strongest bonds set the cubic forces' share, which says little of a loosely held atom.", "The carriers' medians are weighted by the heat that each mode carries, and that of the free path needn't be the product of the other two. These medians follow whichever modes still carry the heat, so more scattering can raise them.", "Branches are counted from the lowest at each wavevector.", "The phonons' mesh has 810 wavevectors, and a listed mode's share of the heat is that of all its equivalent wavevectors together. The modes nearest Γ also stand for the longer waves that the mesh misses, so their shares, and those of the lowest frequencies, depend on the mesh. The four-phonon rates are sampled at random, so the lifetime and share of a mode that is scattered mostly that way can be far off.", "Tunnelling between branches is in the conductivity, and is left out of the shares of the heat and of the medians.", "The grains' walls are taken to scatter every phonon. The values by axis within one grain have the bulk crystal's tunnelling.", "An element's sites are numbered in the order in which the structure lists them.", "Wavevectors q are in the reciprocal axes of the conventional cell.", "The values leave out spin–orbit coupling.", "The remaining notes are on the crystal's structure and ground state.", "Without spin–orbit coupling, a narrow gap in r²SCAN+rVV10 of a compound of Sb, Te, Hg or Tl can be too wide as well as too narrow.", "With spin–orbit coupling a gap in r²SCAN+rVV10 is usually too narrow, so it needn't be nearer the real one than the gap without."], "caution": "Some of these results are doubtful; see the notes after them.", "values": {"conductivity_W_per_m_K": 0.72, "conductivity_by_axis_W_per_m_K": {"a": 0.62, "b": 0.74, "c": 0.8}, "isotopically_pure_conductivity_W_per_m_K": 0.72, "conductivity_in_100_nm_grains_W_per_m_K": 0.45, "conductivity_by_axis_within_one_100_nm_grain_W_per_m_K": {"a": 0.38, "b": 0.46, "c": 0.5}, "frequency_below_which_heat_is_carried_in_100_nm_grains_cm-1": {"50%": 23, "90%": 87}, "percent_of_heat_by_the_lowest_three_branches_in_100_nm_grains": 51, "lattice_thermal_diffusivity_mm2_per_s": 0.55, "isochoric_heat_capacity_MJ_per_m3_K": 1.3, "heat_carriers": {"median_free_path_nm": 59, "median_speed_km_per_s": 1.4, "median_lifetime_ps": 44, "percent_of_heat_capacity_that_carries_half_the_heat": 0.21}, "frequency_below_which_heat_is_carried_cm-1": {"50%": 14, "90%": 60}, "percent_of_heat_by_frequency_cm-1": {"0 to 10": 26, "10 to 20": 39, "20 to 30": 10, "30 to 40": 7, "40 to 50": 3, "50 to 60": 5, "60 to 70": 2, "70 to 80": 1, "80 to 90": 3, "over 90": 5}, "percent_of_heat_by_branch": {"1": 37, "2": 28, "3": 6, "4": 2, "5": 2, "6": 2, "7 to 36": 23}, "modes_that_carry_the_most_heat": [{"branch": 1, "at": "q = (0, 1/9, 0)", "equivalent_wavevectors": 2, "frequency_cm-1": 7, "speed_km_per_s": 1.4, "lifetime_ps": 370, "percent_of_heat": 5.8}, {"branch": 1, "at": "q = (0, 0, 1/9)", "equivalent_wavevectors": 2, "frequency_cm-1": 7, "speed_km_per_s": 1.3, "lifetime_ps": 340, "percent_of_heat": 5.2}, {"branch": 1, "at": "q = (1/5, 0, 0)", "equivalent_wavevectors": 2, "frequency_cm-1": 8, "speed_km_per_s": 1.4, "lifetime_ps": 290, "percent_of_heat": 4.9}, {"branch": 2, "at": "q = (0, 0, 1/9)", "equivalent_wavevectors": 2, "frequency_cm-1": 7, "speed_km_per_s": 1.4, "lifetime_ps": 220, "percent_of_heat": 3.5}, {"branch": 2, "at": "q = (1/5, 0, 0)", "equivalent_wavevectors": 2, "frequency_cm-1": 8, "speed_km_per_s": 1.5, "lifetime_ps": 180, "percent_of_heat": 3.3}, {"branch": 2, "at": "q = (1/5, 1/9, 1/9)", "equivalent_wavevectors": 8, "frequency_cm-1": 15, "speed_km_per_s": 1.6, "lifetime_ps": 48, "percent_of_heat": 3.3}, {"branch": 1, "at": "q = (1/5, 1/9, 0)", "equivalent_wavevectors": 4, "frequency_cm-1": 10, "speed_km_per_s": 1.4, "lifetime_ps": 120, "percent_of_heat": 3.3}, {"branch": 1, "at": "q = (0, 1/9, 1/9)", "equivalent_wavevectors": 4, "frequency_cm-1": 10, "speed_km_per_s": 1.4, "lifetime_ps": 110, "percent_of_heat": 3.1}], "heat_capacity_weighted_anharmonic_linewidth_percent_of_frequency": 4.6, "cubic_forces_at_classical_thermal_displacements_percent_of_harmonic": 23, "four_phonon_percent_of_heat_carrying_phonons_scattering": 28, "tunnelling_percent_of_conductivity": 12}, "structure": {"cell": {"a": 13.102, "b": 7.596, "c": 7.195}, "sites": [["Hg", "8b", 0.1584, 0.1696, 0], ["Be", "4a", 0, 0.3459, 0.494], ["Te", "4a", 0, 0.3686, 0.8377], ["Te", "8b", 0.1506, 0.1866, 0.391]], "relaxed_in": "r²SCAN+rVV10", "starting_structure": "a calculated one from the Open Quantum Materials Database"}, "ground_state": {"method": "r²SCAN+rVV10", "program": "dft", "energy_above_hull_meV_per_atom": 13, "magnetic_order": "none"}, "notes_on_the_results": {"notes": ["The conductivity would be 63% higher without four-phonon scattering, and unchanged in the relaxation-time approximation. The rise without four-phonon scattering is more than those collisions' share suggests, partly since it rests on modes with little other scattering, which are sampled coarsely.", "Our own correction for the longest sound waves, which phono3py's mesh samples poorly, gives 18% of the conductivity.", "Tunnelling isn't calculated again for the mean values without four-phonon scattering, with one isotope of each element and in grains, but is held at 0.08 W/(m K).", "By the fitted force constants, the lowest optical mode at Γ is 21 cm⁻¹, moving the atoms mostly along b, with 75% of its kinetic energy on Hg and 25% on Te (23% on Te2); and the lowest mode of the waves that double the cell, at the zone-boundary point q = (1, 0, 0), is 18 cm⁻¹, with 80% of its kinetic energy on Hg and 20% on Te (19% on Te2). Under 40 cm⁻¹ the fit can be off by tens of cm⁻¹, and can hide a weak instability.", "At 300 K its phonons are strongly damped. Heat then also shifts their frequencies, which is left out, and can change the value by a third or more.", "A separate calculation of its harmonic spectrum, by frozen waves, found no imaginary mode at its own wavevectors."]}, "run_times": {"this_property": ["Drawing of randomly displaced supercells: 1 s on 4 vCPUs (AMD EPYC).", "r²SCAN+rVV10 single point, 53 runs: from 9 s (36 atoms, 2×2×2 k-mesh) to 48 s (60 atoms, 2×2×2 k-mesh) on 16 vCPUs, summing to 18 min.", "r²SCAN+rVV10 single point, 23 runs: from 3 s (60 atoms, 2×2×2 k-mesh) to 4 s (60 atoms, 9 k-points) on one H100 GPU, summing to 80 s.", "r²SCAN+rVV10 single point, 46 runs: from 20 s (36 atoms, 2×2×2 k-mesh) to 3.3 min (60 atoms, 4 k-points) on 4 vCPUs, summing to 48 min.", "r²SCAN DFPT permittivity and Born charges with their ground state (12 atoms, 72 k-points, further k-points of its own for the field's response): 99 s on 16 vCPUs (AMD EPYC).", "phono3py and FourPhonon, phonon Boltzmann transport with three-phonon scattering and randomly sampled four-phonon processes, after a fit of force constants to given forces (12 atoms, 810 three-phonon q-points): 5.1 min on 16 vCPUs (AMD EPYC).", "Together these used 9.8 vCPU-hours and 80 s of an H100."]}}